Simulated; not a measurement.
{"formula": "Na2MgHf2Te6", "space_group": "C2/m", "property": "relaxed structure and formation energy", "method": {"name": "r²SCAN+rVV10", "program": "dft"}, "notes": ["A learned potential took the relaxation's first steps, and DFT finished it. No distortion of lower symmetry was looked for, except any that an order of spins or orbitals brings, so the crystal may be unstable against one.", "The values with spin–orbit coupling rest on a further run, with no atom moved. All the others leave it out.", "The hull is built from a list of measured and predicted phases of these elements, in the same method. Most of those were relaxed by a learned potential and then loosely by DFT, which in a few left the potential's cell as it was.", "In our tests the cohesive energies of 22 transition metals missed by 0.4 eV per atom on average, and a compound carries its elements' errors in proportion.", "A label such as Te1 counts that element's sites, in the structure's order.", "The formation energy is relative to bcc Na, hcp Mg, hcp Hf and trigonal Te.", "Our list of phases has no other structure of this formula, so none was compared.", "Without spin–orbit coupling, a narrow gap in r²SCAN+rVV10 of a compound of Sb, Te, Hg or Tl can be too wide as well as too narrow.", "With spin–orbit coupling a gap in r²SCAN+rVV10 is usually too narrow, so it needn't be nearer the real one than the gap without."], "values": {"formation_energy_eV_per_atom": -1.032, "energy_above_hull_meV_per_atom": 18, "cohesive_energy_eV_per_atom": 3.98, "band_gap_eV": 0.78, "gap_is_direct": false, "least_direct_gap_eV": 1.24, "density_g_per_cm3": 5.95, "volume_Å3_per_atom": 30.26, "magnetic_order": "none", "formation_energy_with_spin_orbit_eV_per_atom": -1.025, "band_gap_with_spin_orbit_eV": 0.47, "least_direct_gap_with_spin_orbit_eV": 0.88, "dimensions_of_bonding": 3, "is_polar": false, "nearest_neighbours_Å": {"Hf–Te": 2.89, "Mg–Te": 2.96, "Na–Te": 3.15}, "neighbours": {"Na": "6 Te (2 at 3.15, 2 at 3.17 and 2 at 3.18 Å) [NaTe₆ octahedron, angles 81 to 100°]", "Mg": "6 Te (4 at 2.96 and 2 at 2.97 Å) [MgTe₆ octahedron]", "Hf": "6 Te (2 at 2.89 and 4 at 2.90 Å) [HfTe₆ octahedron]", "Te1": "2 Hf at 2.90 Å, 1 Mg at 2.97 Å and 2 Na at 3.17 Å", "Te2": "2 Hf at 2.89 and 2.90 Å, 1 Mg at 2.96 Å and 2 Na at 3.15 and 3.18 Å"}, "lowest_mixture_of_other_formulas": [{"formula": "Na2HfTe3", "space_group": "C2/m", "share_of_atoms": 0.545, "formation_energy_eV_per_atom": -1.092, "structure_is_from": "Alexandria"}, {"formula": "HfTe2", "space_group": "P-3m1", "share_of_atoms": 0.273, "formation_energy_eV_per_atom": -0.981, "structure_is_from": "the Materials Project"}, {"formula": "MgTe", "space_group": "P6_3mc", "share_of_atoms": 0.182, "formation_energy_eV_per_atom": -1.029, "structure_is_from": "the Materials Project"}], "energy_above_that_mixture_meV_per_atom": 18}, "structure": {"cell": {"a": 7.155, "b": 12.473, "c": 7.834, "beta": 107.78}, "sites": [["Na", "4g", 0, 0.1631, 0], ["Mg", "2c", 0, 0, 0.5], ["Hf", "4h", 0, 0.3319, 0.5], ["Te", "4i", 0.2698, 0, 0.2776], ["Te", "8j", 0.2457, 0.1693, 0.7242]], "relaxed_in": "r²SCAN+rVV10", "before_relaxation": {"source": "a calculated one from the Alexandria database", "space_group": "C2/m", "cell": {"a": 7.186, "b": 12.575, "c": 8.063, "beta": 107.43}, "sites": [["Na", "4g", 0, 0.1634, 0], ["Mg", "2c", 0, 0, 0.5], ["Hf", "4h", 0, 0.332, 0.5], ["Te", "4i", 0.2701, 0, 0.2839], ["Te", "8j", 0.2445, 0.1704, 0.7191]]}}, "notes_on_the_results": {"notes": ["Through its 6 Te, Na shares edges with 3 Na, 2 Mg and 4 Hf, and corners with 2 Mg and 4 Hf. Through its 6 Te, Mg shares edges with 4 Na and 6 Hf, and corners with 4 Na. Through its 6 Te, Hf shares edges with 4 Na, 3 Mg and 3 Hf, and corners with 4 Na.", "No moments survive from a start with parallel spins.", "The band gap is indirect, from Γ to the zone-boundary point k = (0, 1, 0). The least direct gap lies at Γ. Here k is in the reciprocal axes of the conventional cell."], "on_the_method": {"known_error": "On compounds with a large volume per atom in our tests, it missed measured formation enthalpies by 0.06 eV per atom and volumes by 1.7% on average. Its competing phases and elements may have used any of our builds. Put on one zero, their energies agreed within 0.13 meV per atom in nine of ten, but about one magnetic run in fifty ended in another state."}}, "run_times": {"relaxation_and_ground_state": ["The learned potential PET-MAD, first guess at the structure, which DFT may not use (11 atoms): 11 s on 4 vCPUs (Intel Xeon).", "r²SCAN+rVV10 single point, 2 runs (11 atoms): 23 s (36 k-points) and 30 s (30 k-points, spin-polarised) on 4 vCPUs (Intel Xeon).", "r²SCAN+rVV10 single point, 2 runs (11 atoms): 13 s (120 k-points) and 15 s (192 k-points) on 16 vCPUs (Intel Xeon).", "r²SCAN+rVV10 relaxation (11 atoms, 4×4×4 k-mesh, 5 steps): 14 s on 16 vCPUs (Intel Xeon).", "r²SCAN+rVV10 single point with band energies, 2 runs (11 atoms, 80 k-points): 8 s (bands at 20 k-points) and 24 s (bands at 129 k-points) on 16 vCPUs (Intel Xeon).", "r²SCAN+rVV10+SOC single point with band energies, 2 runs (11 atoms, 36 k-points): 16 s (bands at 11 k-points) and 25 s (with a search for the band edges over many further k-points) on 16 vCPUs (Intel Xeon).", "Together these used 35 vCPU-minutes."]}}